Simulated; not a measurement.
{"formula": "C12H25Cl3CuN4", "space_group": "R3", "property": "magnetic ground state among collinear orders", "method": {"name": "r²SCAN+rVV10", "program": "dft", "known_error": "On insulators without a U in our tests, it told rightly whether a magnet has a net moment or is an antiferromagnet in 124 of 135, missed measured ordered moments by 0.4 μB on average, and gave an order to 9 of 22 that really have none. Its competing phases and elements may have used any of our builds. Put on one zero, their energies agreed within 0.13 meV per atom in nine of ten, but about one magnetic run in fifty ended in another state."}, "notes": ["The moments are spins alone, and a site's is that within a sphere whose radius is about 0.4 of its atom's shortest bond.", "A label such as N1 counts that element's sites, in the structure's order.", "r²SCAN binds monovalent Cu in halides too weakly against divalent Cu and the metal, by 0.3 to 0.5 eV for each Cu atom in our tests against measurement. So it makes the real CuCl, CuBr and CuI unstable, and halides with less Cu too stable.", "Without a U, the gap in r²SCAN+rVV10 of a compound with moments on an open d shell can be several times too narrow."], "caution": "Some of these results are doubtful; see the notes after them.", "structure": {"cell": {"a": 10.493, "c": 11.993}, "sites": [["N", "3a", 0, 0, 0], ["N", "3a", 0, 0, 0.2121], ["N", "3a", 0, 0, 0.4334], ["N", "3a", 0, 0, 0.6477], ["H", "3a", 0, 0, 0.3051], ["H", "9b", 0.039, 0.8219, 0.4348], ["H", "9b", 0.1013, 0.8748, 0.6217], ["H", "9b", 0.088, 0.8593, 0], ["H", "9b", 0.075, 0.2231, 0.1901], ["H", "9b", 0.1551, 0.7055, 0.8801], ["H", "9b", 0.1957, 0.7582, 0.3138], ["H", "9b", 0.2109, 0.7711, 0.6934], ["H", "9b", 0.1858, 0.4442, 0.1229], ["Cu", "3a", 0, 0, 0.8227], ["C", "9b", 0.0025, 0.8689, 0.0442], ["C", "9b", 0.0329, 0.886, 0.1702], ["C", "9b", 0.1347, 0.1301, 0.6033], ["C", "9b", 0.145, 0.1124, 0.4765], ["Cl", "9b", 0.003, 0.2271, 0.8246]], "relaxed_in": "r²SCAN+rVV10", "starting_structure": "a measured one from the Crystallography Open Database"}, "values": {"magnetic_order": "ferromagnetic", "kind_of_order_is_decided_in_this_method": false, "net_moment_μB_per_formula_unit": 1.0, "magnetisation_T": 0.031, "site_moments_μB": {"N1": 0.07, "N4": 0.08, "Cu": 0.6, "Cl": 0.04}, "list_of_orders": [{"order": "spins opposed in 1/3 of the Cu–Cu pairs at 7.26 Å", "energy_meV_per_magnetic_atom": -0.2}, {"order": "spins opposed in all of the Cu–Cu pairs at 7.26 Å", "energy_meV_per_magnetic_atom": -0.2}, {"order": "parallel spins", "energy_meV_per_magnetic_atom": 0}, {"order": "spins opposed in 2/3 of the Cu–Cu pairs at 7.26 Å", "energy_meV_per_magnetic_atom": 0.0}]}, "ground_state": {"method": "r²SCAN+rVV10", "program": "dft", "energy_above_hull_meV_per_atom": 179}, "notes_on_the_results": {"notes": ["By their coarse meshes of k-points, the list's energies can be several meV off.", "The magnetic order is undecided, since the lowest states are too close to rank with confidence. One of them has opposed spins and no net moment, and the values are for another. The spins lie 7.3 Å or more apart and hardly couple, so they would be paramagnetic at all but the lowest temperatures.", "No state is clearly lower than this one, of those found from five collinear starts. The list's distances and energies, per Cu, are from rougher runs with fewer k-points, on the structure relaxed from parallel spins. With the full k-points, and relaxed only where that promised a gain, the best other state lies 0.2 meV per Cu lower. That is so slight that parallel spins are shown by convention. The gap depends on the order: in r²SCAN+rVV10 and on the same k-points, another state, with opposed spins and no net moment, has a gap that is 0.06 eV wider. The list leaves out the state without moments, which lies at +388."]}}